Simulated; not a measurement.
{"material": "amorphous La₀.₈Hf₀.₂O₁.₃₇N₀.₁₅ on 4H-SiC", "family": "amorphous insulators on GaN and silicon carbide", "design": {"channel": "4H-SiC", "host": "La", "guest": "Hf", "share": 0.2, "nitrogen": 0.1}, "what": "one cell of amorphous La₀.₈Hf₀.₂O₁.₃₇N₀.₁₅", "formula": "Hf7La29N5O50", "method": "Quenched from the melt with the learned potential PET-MAD, which also gave the vibrations, and relaxed with its cell in r²SCAN (our DFT code). The gap with vibrations is from one snapshot, so its difference from the gap at rest is noisy. A gap is at Γ. It passes over one filled level for every 20 anions, and up to as many empty ones that are spread over fewer than ten atoms. The optical permittivity is from r²SCAN in VASP.", "check_against_measurements": {"summary": "Barriers for holes were compared with 18 photoemission values from three groups, mostly of simple oxides on GaN. A change of insulator within one group's values was 0.63 eV off, against 1.03 eV for predicting no change, but among the metal oxides alone it was hardly better than predicting no change. Barriers for electrons failed the same check (1.6 eV off, no better than no change), and oxynitrides, the interface's own dipole and the other properties are unchecked.", "properties": {"barrier for holes": {"bar": "missed, with an error in a change of 0.63 eV, where 0.5 was allowed and predicting no change gives 1.03", "least_change_taken_as_resolved": "0.65 eV"}}, "failed": {"barrier for electrons": "an error in a change of 1.63 eV, against a bar of 0.50 and 1.60 for predicting no change"}}, "known_limit": "Against 12 measured cases on GaN and SiC, ten of this method's conduction edges were within about 0.8 eV, as often high as low. MgO's was about 3 eV too low, and that of an oxide of Al and Ti 1.5 eV too high. So a change in the barrier for electrons between insulators was no better than predicting none.", "caveats": ["By our own rule, a cell is partly crystallised if its cations' strongest Bragg peak is over half a perfect crystal's. Glassy ones have 0.15 to 0.4 of it, and some lie between.", "The hybrid's gaps of these glasses can miss those of real films by about 2 eV either way. Silica's is 9.9 eV against a measured 8.9 (Afanas'ev and Stesmans, 2000), and MgO's barriers on GaN are 2.3 eV for holes and 0.1 for electrons, against a measured 1.2 and 2.8 (Supardan and colleagues, 2019)."], "quench_ps": 13.8, "partly_crystallised": true, "density_g_cm3": 6.622, "optical_permittivity_zz": 4.361, "gap_ev": {"r2scan": 2.688, "hse06": 3.482, "dielectric_dependent_pbe0": 4.056, "dielectric_dependent_pbe0_with_vibrations": 3.478}, "cations": {"Hf": {"anions_around": 5.286, "median_bond_angstrom": 2.072}, "La": {"anions_around": 6.345, "median_bond_angstrom": 2.469}}, "largest_force_left_ev_angstrom": 0.05, "structure_from_learned_potential": {"lattice_angstrom": [[11.507, 0.0, 0.0], [0.0, 11.507, 0.0], [0.0, 0.0, 11.507]], "sites_fractional": [["La", 0.5126, 0.0975, 0.0157], ["La", 0.406, 0.6241, 0.6465], ["La", 0.3966, 0.0988, 0.6898], ["La", 0.2426, 0.3989, 0.8385], ["O", 0.5756, 0.0478, 0.8202], ["Hf", 0.3211, 0.0489, 0.2529], ["La", 0.0338, 0.3024, 0.1765], ["La", 0.1073, 0.075, 0.456], ["O", 0.6498, 0.7854, 0.3481], ["Hf", 0.576, 0.8769, 0.7664], ["O", 0.4043, 0.4392, 0.3842], ["O", 0.4235, 0.7124, 0.4475], ["La", 0.7249, 0.6248, 0.6906], ["La", 0.0618, 0.6047, 0.6171], ["N", 0.908, 0.6247, 0.8902], ["O", 0.1794, 0.432, 0.25], ["O", 0.7089, 0.464, 0.8089], ["La", 0.3371, 0.8055, 0.0573], ["O", 0.7172, 0.092, 0.1288], ["O", 0.2584, 0.4771, 0.626], ["La", 0.5795, 0.3622, 0.4667], ["O", 0.094, 0.2615, 0.9053], ["Hf", 0.8592, 0.1069, 0.0251], ["O", 0.2539, 0.7185, 0.891], ["O", 0.9552, 0.5118, 0.171], ["La", 0.6811, 0.8591, 0.1564], ["La", 0.8657, 0.5939, 0.3515], ["O", 0.8921, 0.3039, 0.6945], ["La", 0.2387, 0.7673, 0.3942], ["La", 0.5501, 0.3409, 0.8066], ["O", 0.7254, 0.7455, 0.9934], ["Hf", 0.0901, 0.6406, 0.9039], ["O", 0.473, 0.9775, 0.2003], ["La", 0.8936, 0.4098, 0.8761], ["O", 0.5435, 0.2308, 0.6298], ["O", 0.6902, 0.4905, 0.329], ["La", 0.572, 0.5955, 0.9713], ["La", 0.7351, 0.1193, 0.6622], ["O", 0.8654, 0.2843, 0.056], ["La", 0.5075, 0.9041, 0.4469], ["O", 0.0531, 0.7543, 0.762], ["O", 0.6821, 0.018, 0.4746], ["O", 0.9303, 0.9691, 0.3444], ["O", 0.5124, 0.4837, 0.1385], ["O", 0.3583, 0.2253, 0.8399], ["O", 0.5187, 0.7358, 0.1144], ["N", 0.7365, 0.8619, 0.6974], ["O", 0.556, 0.2609, 0.2844], ["O", 0.5784, 0.534, 0.5896], ["O", 0.0988, 0.2519, 0.5585], ["La", 0.0309, 0.1388, 0.7393], ["Hf", 0.8569, 0.6388, 0.0566], ["O", 0.0761, 0.9739, 0.864], ["La", 0.891, 0.859, 0.8506], ["O", 0.9917, 0.4586, 0.4748], ["O", 0.5748, 0.2814, 0.998], ["O", 0.0142, 0.1038, 0.1109], ["O", 0.1624, 0.5134, 0.0126], ["O", 0.1984, 0.0483, 0.6487], ["O", 0.049, 0.7137, 0.0644], ["N", 0.2972, 0.9609, 0.4029], ["La", 0.6847, 0.3549, 0.1547], ["O", 0.5536, 0.704, 0.7929], ["O", 0.9601, 0.2337, 0.3526], ["O", 0.2803, 0.6732, 0.2082], ["O", 0.8461, 0.0931, 0.8532], ["O", 0.8722, 0.6747, 0.5457], ["O", 0.2404, 0.1975, 0.3291], ["O", 0.7447, 0.5105, 0.045], ["O", 0.0641, 0.682, 0.3187], ["O", 0.076, 0.5022, 0.7886], ["La", 0.7845, 0.1215, 0.3406], ["La", 0.8337, 0.8779, 0.5082], ["O", 0.4283, 0.4908, 0.8332], ["O", 0.2182, 0.7254, 0.5906], ["N", 0.4527, 0.8977, 0.6489], ["La", 0.3836, 0.348, 0.2013], ["La", 0.1957, 0.0946, 0.9792], ["La", 0.2189, 0.3832, 0.4527], ["La", 0.0086, 0.8865, 0.1808], ["Hf", 0.1286, 0.5848, 0.1782], ["N", 0.9175, 0.0656, 0.5782], ["O", 0.2143, 0.9513, 0.1543], ["O", 0.8679, 0.9289, 0.0435], ["O", 0.8455, 0.7428, 0.2049], ["Hf", 0.9318, 0.3038, 0.5224], ["O", 0.3405, 0.1683, 0.1074], ["O", 0.7626, 0.2634, 0.4866], ["La", 0.523, 0.6187, 0.2983], ["La", 0.2225, 0.8665, 0.749], ["O", 0.3501, 0.9644, 0.9192]]}, "structure_after_r2scan": {"lattice_angstrom": [[11.402, -0.117, -0.617], [-0.117, 11.741, 0.299], [-0.617, 0.299, 11.556]], "sites_fractional": [["La", 0.5053, 0.1061, 0.0105], ["La", 0.4112, 0.618, 0.6493], ["La", 0.4279, 0.0905, 0.7013], ["La", 0.2533, 0.3872, 0.8255], ["O", 0.5933, 0.0287, 0.8442], ["Hf", 0.3519, 0.054, 0.2664], ["La", 0.0049, 0.3155, 0.1755], ["La", 0.1514, 0.0564, 0.4443], ["O", 0.6644, 0.7677, 0.3509], ["Hf", 0.6005, 0.8557, 0.7999], ["O", 0.4043, 0.4307, 0.3875], ["O", 0.4234, 0.7098, 0.4576], ["La", 0.7393, 0.6233, 0.7041], ["La", 0.0636, 0.601, 0.6146], ["N", 0.8975, 0.6587, 0.8937], ["O", 0.1555, 0.4339, 0.2692], ["O", 0.7532, 0.4299, 0.7679], ["La", 0.2999, 0.8045, 0.0755], ["O", 0.7218, 0.0657, 0.1185], ["O", 0.245, 0.4635, 0.6285], ["La", 0.59, 0.3715, 0.4831], ["O", 0.1133, 0.2499, 0.8841], ["Hf", 0.8515, 0.1098, 0.0176], ["O", 0.2678, 0.6948, 0.9109], ["O", 0.9086, 0.5381, 0.1611], ["La", 0.6549, 0.8603, 0.1633], ["La", 0.8463, 0.6215, 0.3483], ["O", 0.9265, 0.2863, 0.6543], ["La", 0.2358, 0.7774, 0.3962], ["La", 0.5753, 0.3542, 0.8168], ["O", 0.6705, 0.7734, 0.9793], ["Hf", 0.0805, 0.635, 0.9108], ["O", 0.5118, 0.0113, 0.2271], ["La", 0.9232, 0.3598, 0.8499], ["O", 0.5605, 0.2343, 0.6438], ["O", 0.6828, 0.4997, 0.3361], ["La", 0.5033, 0.6186, 0.9734], ["La", 0.7509, 0.1169, 0.6591], ["O", 0.8539, 0.29, 0.0343], ["La", 0.5298, 0.8802, 0.4945], ["O", 0.0677, 0.7483, 0.7633], ["O", 0.6909, 0.0112, 0.4708], ["O", 0.0096, 0.9247, 0.3754], ["O", 0.4907, 0.4902, 0.1389], ["O", 0.3873, 0.2248, 0.8322], ["O", 0.489, 0.7434, 0.1357], ["N", 0.7245, 0.8517, 0.6927], ["O", 0.5564, 0.2717, 0.284], ["O", 0.5732, 0.5265, 0.5991], ["O", 0.0718, 0.2342, 0.4829], ["La", 0.0641, 0.1379, 0.7064], ["Hf", 0.8119, 0.653, 0.0337], ["O", 0.1049, 0.9795, 0.8459], ["La", 0.9213, 0.8774, 0.82], ["O", 0.9731, 0.4698, 0.4643], ["O", 0.5873, 0.2838, 0.0084], ["O", 0.0087, 0.1187, 0.1186], ["O", 0.1098, 0.5007, 0.0361], ["O", 0.2269, 0.0496, 0.637], ["O", 0.0903, 0.7325, 0.0671], ["N", 0.3409, 0.9602, 0.4163], ["La", 0.6891, 0.3927, 0.152], ["O", 0.5662, 0.6787, 0.7861], ["O", 0.8649, 0.2802, 0.2998], ["O", 0.2727, 0.6578, 0.2355], ["O", 0.8562, 0.1467, 0.8477], ["O", 0.8735, 0.6781, 0.5529], ["O", 0.2752, 0.1926, 0.3369], ["O", 0.6888, 0.5335, 0.0048], ["O", 0.0535, 0.6851, 0.3157], ["O", 0.075, 0.5045, 0.7964], ["La", 0.694, 0.1358, 0.3145], ["La", 0.8514, 0.8807, 0.5069], ["O", 0.4281, 0.4849, 0.8344], ["O", 0.2199, 0.7246, 0.5883], ["N", 0.4525, 0.881, 0.6871], ["La", 0.3726, 0.3475, 0.204], ["La", 0.1789, 0.0876, 0.9982], ["La", 0.2265, 0.3742, 0.4539], ["La", 0.0025, 0.8809, 0.1794], ["Hf", 0.1087, 0.5899, 0.1901], ["N", 0.9259, 0.0116, 0.6333], ["O", 0.2202, 0.9549, 0.1851], ["O", 0.8964, 0.944, 0.0049], ["O", 0.8337, 0.7593, 0.1773], ["Hf", 0.9167, 0.3124, 0.4788], ["O", 0.3402, 0.1704, 0.1105], ["O", 0.7495, 0.2461, 0.4876], ["La", 0.5028, 0.6182, 0.3077], ["La", 0.2425, 0.86, 0.7571], ["O", 0.3446, 0.9636, 0.9508]]}, "run_times": ["r²SCAN and HSE06 on the channel's crystal in our DFT code (8 atoms): 8 s on 16 vCPUs (Intel Xeon).", "melt, quench and vibrations of the glass with PET-MAD, 6 runs (91 atoms): 1,690 to 2,629 s each on 4 vCPUs (AMD EPYC).", "r²SCAN relaxation of the glass in our DFT code, 6 runs (91 atoms): 607 to 926 s each on 16 vCPUs (AMD EPYC, Intel Xeon).", "levels of the glass in our DFT code, once with HSE06 and twice with dielectric-dependent PBE0, 6 runs (91 atoms): 350 to 591 s each on 16 vCPUs (AMD EPYC, Intel Xeon).", "melt and quench of the insulator on the channel with PET-MAD, 10 runs (268 atoms): 697 to 2,381 s each on 16 vCPUs (AMD EPYC, Intel Xeon).", "r²SCAN relaxation of the stack in our DFT code, 10 runs (364 atoms): 300 to 1,022 s each on 16 vCPUs (AMD EPYC)."]}